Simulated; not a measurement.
{"formula": "LiMg2Ga", "space_group": "Fm-3m", "property": "Seebeck coefficient against doping and temperature", "of": {"carriers": "electrons"}, "method": {"name": "Boltzmann equation at a constant relaxation time, on HSE06's bands with spin–orbit coupling, as our own script fitted them to its levels and r²SCAN's", "program": "The DFT code and BoltzTraP2 26.3.1", "known_error": "In our tests on five undoped semimetals at 300 K, it had the wrong sign in two, and missed the measured coefficients by 8 to 79 μV/K, while it gave another, Fe₂VAl, a false gap of about 1 eV. In later tests with the DFT code on ScAs and WSi₂, whose bands overlap by over 1 eV, it had the right signs, and missed their small coefficients by up to 7 μV/K. Our only test on a doped crystal whose bands overlap by over 0.1 eV in r²SCAN was Cu₃SbSe₄, which is really a semiconductor, and there it missed measured coefficients by up to 370 μV/K."}, "notes": ["Each mass is that of one parabolic band with as many electrons and the same conductivity or Seebeck coefficient. Those are of the electrons alone, and count the undoped crystal's own among them.", "While one sign of carrier conducts, the coefficient depends on how the relaxation time changes with energy, and not on its length. The second set of values has scattering in proportion to the density of states, which in doped crystals missed measurements by more, nearly always falling short, and sometimes had the wrong sign. Among undoped semimetals it had the measured sign in CoSi, NbP, NbAs, TaAs and ScAs, but on r²SCAN's bands not in Fe₂VAl.", "Doping only moves the Fermi level in the static crystal's bands, which is crude at 10²¹ per cm³. Phonon drag and polarons are left out, and whether the crystal can be so doped or so heated isn't calculated."], "caution": "Some of these results are doubtful; see the notes after them.", "structure": {"cell": {"a": 6.616}, "sites": [["Li", "4a", 0, 0, 0], ["Mg", "8c", 0.25, 0.25, 0.25], ["Ga", "4b", 0.5, 0.5, 0.5]], "relaxed_in": "r²SCAN", "starting_structure": "a measured one from the Crystallography Open Database"}, "values": {"net_doping_per_cm3": [1e+18, 1e+19, 1e+20, 1e+21], "seebeck_coefficient_microvolt_per_K": {"300 K": [-4, -4, -4, -7], "600 K": [-5, -5, -6, -12], "900 K": [-6, -6, -8, -18]}, "seebeck_coefficient_with_scattering_by_density_of_states_microvolt_per_K": {"300 K": [4, 4, 3, -2], "600 K": [11, 11, 10, -2], "900 K": [17, 17, 15, -1]}, "conductivity_over_relaxation_time_1e18_per_ohm_m_s": {"300 K": [280, 280, 280, 300], "600 K": [290, 290, 290, 300], "900 K": [300, 300, 300, 310]}, "undoped_seebeck_coefficient_microvolt_per_K": {"300 K": -4, "600 K": -5, "900 K": -6}, "undoped_seebeck_coefficient_with_scattering_by_density_of_states_microvolt_per_K": {"300 K": 4, "600 K": 11, "900 K": 17}, "undoped_conductivity_over_relaxation_time_1e18_per_ohm_m_s": {"300 K": 280, "600 K": 290, "900 K": 300}, "undoped_carriers_of_each_sign_per_cm3": {"300 K": 1.2e+21, "600 K": 1.2e+21, "900 K": 1.3e+21}, "fermi_level_above_the_conduction_band_bottom_eV": {"300 K": [0.35, 0.35, 0.36, 0.43], "600 K": [0.35, 0.35, 0.35, 0.43], "900 K": [0.34, 0.34, 0.35, 0.43]}, "conductivity_mass_in_electron_masses": {"300 K": [0.31, 0.31, 0.31, 0.3], "600 K": [0.31, 0.31, 0.31, 0.3], "900 K": [0.3, 0.3, 0.3, 0.3]}, "seebeck_mass_in_electron_masses": {"300 K": [1.7, 1.7, 1.7, 1.7], "600 K": [1.7, 1.7, 1.7, 1.7], "900 K": [1.6, 1.6, 1.6, 1.7]}, "highest_power_factor_over_relaxation_time_1e10_W_per_m_K2_s": {"300 K": 1.4, "600 K": 4.6, "900 K": 9.6}, "doping_at_that_power_factor_per_cm3": {"300 K": 1e+21, "600 K": 1e+21, "900 K": 1e+21}, "seebeck_coefficient_at_that_power_factor_microvolt_per_K": {"300 K": -7, "600 K": -12, "900 K": -18}, "overlap_of_these_bands_eV": 0.69}, "ground_state": {"method": "r²SCAN", "program": "dft", "energy_above_hull_meV_per_atom": 3, "magnetic_order": "none"}, "notes_on_the_results": {"notes": ["The bands are r²SCAN's, corrected by a fit to HSE06's own levels at 58 k-points. Near the edges the fit misses a point that is left out of it by about 3 meV, on average.", "The bands have an overlap of 0.69 eV, against an overlap of 0.75 eV in r²SCAN with spin–orbit coupling. A narrow gap or an overlap can change much with the method, and these results with it.", "Within 0.3 eV of their bottom, the conduction bands have minima at X (3 valleys) and at X (3 valleys, 0.24 eV higher). Valleys with a barrier of under 15 meV between them count as one.", "BoltzTraP2 interpolated the bands from 629 k-points that symmetry leaves distinct, and misses further points in and around the overlap by about 4 meV.", "If the real crystal has a gap, even HSE06 may leave it too narrow or closed, since the structure was relaxed without one, which can move the bonds that set it.", "The undoped crystal's own electrons and holes change the coefficient by 10 μV/K or more up to 10²¹ per cm³ at 300 K, up to 10²¹ at 600 K and up to 10²¹ at 900 K, and the second set's often at heavier doping and lower temperature too. Those values hang on the overlap, and on giving electrons and holes the same relaxation time.", "The undoped values hang on the overlap, and the coefficient above all on the assumption that electrons and holes have the same relaxation time. At 300, 600 and 900 K the two sets disagree even in its sign, so the bands alone don't settle it.", "The highest power factor is sought among the dopings of 10¹⁷ to 10²¹ per cm³ that give the coefficient the carriers' own sign, and leave the Fermi level within 0.5 eV of the overlap. At 300, 600 and 900 K it is still rising at one of those limits. At 300, 600 and 900 K its coefficient is under 100 μV/K in size, so the carriers' own conduction of heat would leave a poor thermoelectric."]}, "run_times": {"this_property": ["r²SCAN+SOC single point with band energies, 5 runs (4 atoms, 9×9×9 k-mesh): from 9 s (bands at 10 k-points) to 16 s (bands at 72 k-points) on 4 vCPUs (AMD EPYC), summing to 54 s.", "r²SCAN+SOC single point with band energies, 3 runs (4 atoms, 9×9×9 k-mesh): from 7 s (bands at 145 k-points) to 8 s (bands at 246 k-points) on 16 vCPUs (AMD EPYC), summing to 23 s.", "Gaussian-process model of a hybrid's correction to the bands, 3 runs: 2 to 3 s each on 4 vCPUs (Intel Xeon), summing to 7 s.", "HSE06+SOC single point with band energies, 2 runs (4 atoms, 5×5×5 k-mesh, light settings): 26 s (bands at 28 k-points) and 29 s (bands at 20 k-points) on 16 vCPUs (AMD EPYC).", "BoltzTraP2, band interpolation and Boltzmann transport (4 atoms, 6 bands, 629 irreducible k-points): 37 s on 4 vCPUs (Intel Xeon).", "BoltzTraP2, band interpolation and search for valleys (4 atoms, 6 bands, 629 irreducible k-points): 42 s on 4 vCPUs (Intel Xeon).", "Together these used 30 vCPU-minutes."]}}